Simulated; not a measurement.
{"formula": "Mg2O(SO4)", "space_group": "C2/m", "property": "electric field gradients and quadrupole couplings", "method": {"name": "r²SCAN", "program": "dft", "known_error": "In our tests on 74 crystals, 83 quadrupole couplings of various elements lay typically 10% from the measured ones, and within 25% four times in five, though small ones can be far off."}, "notes": ["The gradients are for atoms at rest. Vzz is the tensor's principal value of largest size. A coupling is the size of eQVzz/h, for the isotope's tabulated quadrupole moment Q (Stone, IAEA, INDC(NDS)-0833, 2021). A site's number counts its element's sites in the structure's order.", "The remaining notes are on the crystal's structure and ground state.", "The gap in r²SCAN is typically 20 to 30% too narrow, by our tests."], "caution": "Some of these results are doubtful; see the notes after them.", "structure": {"cell": {"a": 9.616, "b": 6.316, "c": 7.85, "beta": 122.18}, "sites": [["Mg", "4e", 0.25, 0.25, 0], ["Mg", "4i", 0.0714, 0, 0.2095], ["S", "4i", 0.3839, 0, 0.7054], ["O", "4i", 0.1578, 0, 0.0384], ["O", "4i", 0.2666, 0, 0.4891], ["O", "4i", 0.2977, 0, 0.8158], ["O", "8j", -0.0089, 0.3095, 0.7639]], "relaxed_in": "r²SCAN", "starting_structure": "a calculated one from the Open Quantum Materials Database"}, "values": {"sites": {"Mg1": {"Vzz_1e21_V_per_m2": -6.37, "asymmetry": 0.23, "Vzz_axis": "towards a neighbouring O", "isotope": "25Mg", "quadrupole_coupling_size_MHz": 30.6, "highest_NQR_line_MHz": 9.09}, "Mg2": {"Vzz_1e21_V_per_m2": 1.5, "asymmetry": 0.85, "Vzz_axis": "along b", "isotope": "25Mg", "quadrupole_coupling_size_MHz": 7.22, "highest_NQR_line_MHz": 1.96}, "S": {"Vzz_1e21_V_per_m2": -1.06, "asymmetry": 0.69, "isotope": "33S", "quadrupole_coupling_size_MHz": 1.78, "highest_NQR_line_MHz": 0.956}, "O1": {"Vzz_1e21_V_per_m2": -1.26, "asymmetry": 0.17, "isotope": "17O", "quadrupole_coupling_size_MHz": 0.777, "highest_NQR_line_MHz": 0.232}, "O2": {"Vzz_1e21_V_per_m2": 14.0, "asymmetry": 0.01, "isotope": "17O", "quadrupole_coupling_size_MHz": 8.64, "highest_NQR_line_MHz": 2.59}, "O3": {"Vzz_1e21_V_per_m2": 14.0, "asymmetry": 0.19, "isotope": "17O", "quadrupole_coupling_size_MHz": 8.68, "highest_NQR_line_MHz": 2.59}, "O4": {"Vzz_1e21_V_per_m2": 14.3, "asymmetry": 0.18, "isotope": "17O", "quadrupole_coupling_size_MHz": 8.87, "highest_NQR_line_MHz": 2.65}}}, "ground_state": {"method": "r²SCAN", "program": "dft", "energy_above_hull_meV_per_atom": 50, "magnetic_order": "none"}, "notes_on_the_results": {"notes": ["Where the asymmetry is near 1, Vzz's sign and axis say little."]}, "run_times": {"this_property": ["r²SCAN single point with electric field gradients (16 atoms, 192 k-points): 5 s on 16 vCPUs (AMD EPYC)."]}}